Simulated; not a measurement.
{"formula": "Tb3CuSiSe7", "space_group": "P6_3", "property": "point defect", "of": {"defect": "Cu vacancy"}, "method": {"name": "DD-RSH-CAM supercell at one k-point, with the atoms held where r²SCAN left them after a search in PBEsol, and corrected for its size", "program": "VASP 6.6.1, with our DFT code for the band gap and the permittivities, and pydefect 0.10.1 for the correction"}, "notes": ["Charges from +1 to −1 were calculated, in a supercell of 48 atoms whose images lie 10.3 Å apart. There, at one mean-value k-point, away from Γ, VASP relaxed eight defect structures with PBEsol, and then, with r²SCAN, the best at each charge that the defect held. A relaxation stops, often at its first step in the second functional, once it is predicted to gain under 4 meV more in the first or 8 meV in the second, and that gain is counted. One that runs out of steps may have up to 50 meV left. The size correction (after Kumagai and Oba) uses a static permittivity of 15.8 to 17.4 by axis.", "The remaining notes are on the crystal's structure and ground state.", "Tb is calculated as trivalent, with its 4f electrons held in the core, so their moment and levels are left out. Its PAW file is pslibrary's, regenerated with an added f projector that was set by agreement with VASP.", "r²SCAN puts Cu's and Ag's filled d levels too high, so such a compound's gap is typically 0.6 to 1.1 eV too narrow, and can close."], "caution": "Some of these results are doubtful; see the notes after them.", "structure": {"cell": {"a": 10.329, "c": 6.017}, "sites": [["Tb", "6c", 0.1328, 0.3562, 0], ["Cu", "2a", 0, 0, 0.452], ["Si", "2b", "1/3", "2/3", 0.5903], ["Se", "2b", "1/3", "2/3", 0.2162], ["Se", "6c", 0.0985, 0.2595, 0.468], ["Se", "6c", 0.1017, 0.5794, 0.7425]], "relaxed_in": "r²SCAN", "starting_structure": "a calculated one from the Materials Project"}, "values": {"host_band_gap_eV": 2.55, "stable_charges": [1, 0, -1], "further_charges_may_be_stable": true, "transition_levels": [{"charges": "+1/0", "above_valence_band_eV": 0.26, "below_conduction_band_eV": 2.3}, {"charges": "0/-1", "above_valence_band_eV": 0.39, "below_conduction_band_eV": 2.17}]}, "ground_state": {"method": "r²SCAN", "program": "our DFT code", "energy_above_hull_meV_per_atom": 0, "magnetic_order_without_4f_moments": "none"}, "notes_on_the_results": {"notes": ["VASP then ran DD-RSH-CAM on four of the defect's structures and on the perfect cell, with the atoms held. Those are the states that were stable in r²SCAN or might become so, and the hybrid hasn't tested any other charge. The valence-band top is the perfect cell's highest level, moved by r²SCAN's step from its k-point to the true top, and the gap of 2.6 eV is DD-RSH-CAM's by our DFT code. The 4f electrons of Tb are held in the core, so any band edge, level or trapping that they would bring is left out. DD-RSH-CAM's share of exact exchange falls from 100% at short range to 12% at long range, which is the inverse of the crystal's electronic permittivity, and is half way between at 0.4 Å. In our tests DD-RSH-CAM gives Cu₂O its measured gap, but makes those of CuCl, CuBr and CuI 0.5 to 0.8 eV too wide.", "As the Fermi level rises through the gap, the defect's charge goes from +1 to 0, then −1. (+1/0) lies 0.26 eV above the valence-band top and 2.30 eV below the conduction-band bottom. (0/−1) lies 0.39 eV above the valence-band top and 2.17 eV below the conduction-band bottom.", "Counting from the valence-band top, the study from r²SCAN's energies, in HSE06's gap of 2.4 eV, has (0/−1) at 0.25 eV. That puts (0/−1) 2.10 eV below HSE06's conduction-band bottom. That study's energy at a charge of 0 isn't plain r²SCAN's, whose self-interaction tends to spread a carrier. The trapped hole's energy is taken from its orbital, as calculated in the same structure without that carrier.", "At a charge of −1, its 3 nearest Se (at first 2.35 Å away) move about 0.05 Å inwards. At a charge of 0, with one unpaired electron and 43% of the atoms' spin on one Se, its 3 nearest Se (at first 2.35 Å away) move about 0.05 Å inwards. At a charge of +1, its 3 nearest Se (at first 2.35 Å away) move by up to 0.2 Å outwards and 0.8 Å inwards, and two Se have formed a bond of 2.45 Å.", "No starting structure put a second hole into the first one's distortion, so a state with two may lie lower than any here, which would deepen its level or add one.", "The charge 0 is stable by only 0.07 eV, which is within this method's error, so it may not be stable at all."], "on_the_method": {"known_error": "This sort of defect wasn't checked systematically, but donors' levels deeper than 0.1 eV were 0.4 eV from measured ones on average, and anion vacancies' 0.2 eV."}}, "run_times": {"this_property": ["Our DFT code, r²SCAN DFPT permittivity and Born charges with their ground state (24 atoms, 45 k-points, 288-point k-mesh for the field's response in a reduced basis): 11 min on 16 vCPUs (AMD EPYC).", "Our DFT code, RPA@r²SCAN dielectric matrix at one q-point with its ground state (24 atoms, 2 k-points, 2,319 empty bands, 100 eV screening cutoff): 6.6 min on 16 vCPUs (Intel Xeon).", "Our DFT code, DD-RSH-CAM single point (24 atoms, 36 k-points): 6.0 min on 32 vCPUs (Intel Xeon).", "Our DFT code, DD-RSH-CAM's screened stand-in single point with band energies (24 atoms, 36 k-points, bands at 2 k-points): 4.9 min on 32 vCPUs (Intel Xeon).", "Our DFT code, r²SCAN single point (24 atoms, 36 k-points): 37 s on 4 vCPUs (Intel Xeon).", "Our DFT code, HSE06 single point with band energies (24 atoms, 36 k-points, bands at 2 k-points): 7.5 min on 32 vCPUs (Intel Xeon).", "Our DFT code, r²SCAN single point with band energies (24 atoms, 45 k-points, bands at 4 k-points): 41 s on 4 vCPUs (Intel Xeon).", "Our DFT code, r²SCAN DFPT Γ-point phonons, permittivity and Born charges with their ground state (24 atoms, 45 k-points, 288-point k-mesh for the field's response in a reduced basis): 69 min on 16 vCPUs (AMD EPYC).", "pydefect, finite-size charge corrections, 14 runs: 2 to 4 s each on 4 vCPUs, summing to 45 s.", "Its runs, timed or not, include those on the perfect crystal, and the semilocal search for the defect's structures."]}}